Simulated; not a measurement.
{"title": "Hf dissolved in ZrC", "series": ["Guests in ZrC, on the Zr site", "Hf in conducting carbides, on a metal's site"], "method": "Plane-wave PAW DFT in our DFT code, in a neutral periodic cell of the ideal crystal, of fixed size, at 0 K, with no zero-point energy or spin–orbit coupling. The learned potential PET-OMat-S 1.0 proposed starting structures, and gives none of the values. r²SCAN relaxed them with quicker settings: a 2×2×2 k-mesh, a smearing of 0.2 eV, coarser grids, larger cores for a host's late metals, and plane waves that fade out around 390 eV. r²SCAN's energies are single points at those structures, on a 5×5×5 mesh (interpolated from a coarser one) with that cutoff at 390 eV and a search for lower electronic and magnetic states, and are extrapolated from a smearing of 0.1 eV to none. PBEsol, RPBE and optB86b-vdW gave single points on the coarse mesh, with spin only where r²SCAN has moments and with those structures stretched to each one's own lattice, and take r²SCAN's correction for the mesh.", "definitions": "A solution energy is that of putting one guest atom in the crystal, and is positive where that costs energy. The guest comes from hexagonal close-packed Hf. A removed host atom goes to a reservoir at either of two limits. Each is where the host meets that pure element (hexagonal close-packed Zr; diamond) or, if that comes first, where the other element's vacancies cost nothing. Each method has its own limits, which are named as in r²SCAN. These are outer bounds, which ignore antisites, the host's other compounds and any that the guest would form. A relaxation volume is by how much the defect would swell a free crystal, from the cell's pressure. The strain energy is roughly what that swelling would take off the solution energy, and hasn't been taken off. A route's highest saddle includes the making of any vacancy, and so is its activation energy in equilibrium, along its easiest direction. Routes and sites that aren't listed aren't compared, and may be lower.", "known_errors": "These solution energies haven't been checked against measurements. In compounds, activation energies were on average 51% off the measured ones, and 9 of 10 were too high. That misses our mark for the values. In tests, a final mesh 1.6 times as dense moved 9 solution energies by 0.03 eV on average (0.9% of their size, and 0.06 eV at most). Cells of twice the size moved 15 solution energies by 0.05 eV on average (1.4% of their size, and 0.19 eV at most). VASP in our DFT code's place moved 9 solution energies by 0.01 eV on average (0.3% of their size, and 0.03 eV at most).", "doubts": ["Some of these results are doubtful; see the notes after them."], "host": {"name": "ZrC", "structure": "rock salt", "space_group": "Fm-3m (225)", "r²SCAN lattice constants, Å": [4.712, 4.712, 4.712], "r²SCAN bulk modulus, GPa": 230, "supercell": "128 sites, at least 13.33 Å from their images", "formation energy, eV per atom": {"r²SCAN": -1.06, "PBEsol": -0.93, "RPBE": -0.92, "optB86b-vdW": -0.99}, "r²SCAN mean Bader charges, e": {"Zr": 2.0, "C": -2.0}, "r²SCAN chemical potentials, in eV from the pure elements'": {"Zr-rich (where C vacancies cost nothing)": {"Zr": -0.98, "C": -1.14}, "C-rich": {"Zr": -2.13, "C": 0.0}}}, "sites": {"on the Zr site": {"solution energy, eV": {"against pure Zr": {"r²SCAN": -0.13, "PBEsol": -0.12, "RPBE": -0.09, "optB86b-vdW": -0.1}, "Zr-rich (where C vacancies cost nothing)": {"r²SCAN": -1.11, "PBEsol": -1.02, "RPBE": -1.06, "optB86b-vdW": -0.89}, "C-rich": {"r²SCAN": -2.25, "PBEsol": -1.99, "RPBE": -1.93, "optB86b-vdW": -2.08}}, "agreement": "r²SCAN, PBEsol, RPBE and optB86b-vdW put its value against pure Zr from -0.13 to -0.09 eV, a spread of 31% of r²SCAN's value.", "in r²SCAN": {"guest's nearest atoms' distances, Å": {"C": [2.34, 2.34, 2.34, 2.34, 2.34, 2.34]}, "guest's Bader charge, e": 2.05, "guest's Bader volume, Å³": 11.4, "guest's moment, μB": 0.0, "relaxation volume, Å³": -1.2, "those distances in the perfect crystal, Å": {"C": [2.36, 2.36, 2.36, 2.36, 2.36, 2.36]}, "guest's distance from the site, Å": 0.0, "largest move of a host atom, Å": 0.02, "strain energy of the fixed cell, eV": 0.0, "atoms around the guest (x y z from it, Å)": "C 0.00 -2.34 0.00; C -2.34 0.00 0.00; C 0.00 0.00 -2.34; C 0.00 0.00 2.34; C 2.34 0.00 0.00; C 0.00 2.34 0.00; Zr -2.35 -2.35 0.00; Zr 0.00 -2.35 -2.35; Zr -2.35 0.00 2.35; Zr -2.35 0.00 -2.35; Zr 2.35 0.00 2.35; Zr 0.00 2.35 -2.35; Zr 0.00 2.35 2.35; Zr 2.35 -2.35 0.00; Zr 0.00 -2.35 2.35; Zr -2.35 2.36 0.00; Zr 2.35 0.00 -2.35; Zr 2.35 2.35 0.00"}}}, "compared": {"Zr-rich (where C vacancies cost nothing)": {"each route's highest saddle over the guest on its lowest site, eV": {"by Zr vacancies": {"r²SCAN": 12.35, "PBEsol": 12.37, "RPBE": 11.29, "optB86b-vdW": 12.47}}}, "C-rich": {"each route's highest saddle over the guest on its lowest site, eV": {"by Zr vacancies": {"r²SCAN": 11.2, "PBEsol": 11.41, "RPBE": 10.41, "optB86b-vdW": 11.28}}}}, "notes_on_the_results": {"doubts": ["The route by Zr vacancies has doubts, which its own record lists."]}, "run_times": ["r²SCAN relaxation of the perfect supercell, in our DFT code (128 atoms): 56 s on 16 vCPUs (AMD EPYC).", "r²SCAN single points at the full cutoff, on the fine mesh with a search for lower electronic states, and on the coarse mesh, in our DFT code (128 atoms): 667 s on 16 vCPUs (AMD EPYC).", "single points in PBEsol, RPBE, optB86b-vdW, in our DFT code (128 atoms): 83 s on 8 vCPUs (AMD EPYC).", "relaxations of a reference crystal or molecule in each functional, in our DFT code, 8 runs (2 to 8 atoms): 4 to 14 s each on 8 vCPUs (AMD EPYC).", "a search for single sites' forms with the learned potential PET-OMat-S 1.0, which only proposes structures (128 atoms): 53 s on 4 vCPUs (AMD EPYC).", "r²SCAN relaxations of one site, in our DFT code (128 atoms): 76 s on 8 vCPUs (AMD EPYC 9755).", "r²SCAN single points at the full cutoff, on the fine mesh with a search for lower electronic states, and on the coarse mesh, in our DFT code (128 atoms): 29 s on one H100.", "single points in PBEsol, RPBE, optB86b-vdW, in our DFT code (128 atoms): 14 s on one H100."]}